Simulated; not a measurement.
{"formula": "Ti12ZnAl3", "space_group": "P4/mmm", "property": "relaxed structure and formation energy", "method": {"name": "r²SCAN", "program": "dft", "known_error": "On alloys and other crystals with few anions or none in our tests, it missed measured formation enthalpies by 0.05 eV per atom and volumes by 1.5% on average. Its competing phases and elements may have used any of our builds. Put on one zero, their energies agreed within 0.13 meV per atom in nine of ten, but about one magnetic run in fifty ended in another state."}, "notes": ["A learned potential took the relaxation's first steps, and DFT finished it. No distortion of lower symmetry was looked for, except any that an order of spins or orbitals brings, so the crystal may be unstable against one.", "The hull is built from a list of measured and predicted phases of these elements, in the same method. Most of those were relaxed by a learned potential and then loosely by DFT, which in a few left the potential's cell as it was.", "In our tests the cohesive energies of 22 transition metals missed by 0.4 eV per atom on average, and a compound carries its elements' errors in proportion.", "The states at the Fermi level are averaged over about 0.1 eV.", "A label such as Ti1 counts that element's sites, in the structure's order.", "The formation energy is relative to ω-Ti (lower in r²SCAN than its usual form), hcp Zn and fcc Al.", "Our list of phases has no other structure of this formula, so none was compared."], "caution": "Some of these results are doubtful; see the notes after them.", "values": {"formation_energy_eV_per_atom": -0.232, "energy_above_hull_meV_per_atom": 23, "cohesive_energy_eV_per_atom": 4.51, "band_gap_eV": 0.0, "states_at_fermi_level_per_eV_per_atom": 0.91, "unenhanced_sommerfeld_coefficient_mJ_per_K2_per_mol_of_atoms": 2.13, "density_g_per_cm3": 4.54, "volume_Å3_per_atom": 16.48, "magnetic_order": "antiferromagnetic", "kind_of_order_is_decided_in_this_method": true, "net_moment_μB_per_formula_unit": 0.0, "dimensions_of_bonding": 3, "is_polar": false, "nearest_neighbours_Å": {"Ti–Ti": 2.84, "Ti–Zn": 2.84, "Ti–Al": 2.85}, "neighbours": {"Ti1": "8 Ti at 2.84 Å and 4 Zn at 2.86 Å [cuboctahedron]", "Ti2, Ti3 and Ti5": "8 Ti at 2.84 to 2.88 Å and 4 Al at 2.86 to 2.87 Å [cuboctahedron]", "Ti4": "8 Ti (4 at 2.84 and 4 at 2.86 Å), 2 Zn at 2.84 Å and 2 Al at 2.85 Å [cuboctahedron]", "Zn": "12 Ti (8 at 2.84 and 4 at 2.86 Å) [cuboctahedron]", "Al1 and Al2": "12 Ti at 2.85 to 2.87 Å [cuboctahedron]"}, "shortest_distances_of_other_pairs_Å": {"Zn–Al": 4.0}, "lowest_mixture_of_other_formulas": [{"formula": "Ti3Al", "space_group": "P6_3/mmc", "share_of_atoms": 0.75, "formation_energy_eV_per_atom": -0.296, "structure_is_from": "the Materials Project"}, {"formula": "Ti2Zn", "space_group": "I4/mmm", "share_of_atoms": 0.188, "formation_energy_eV_per_atom": -0.18, "structure_is_from": "the Materials Project"}, {"formula": "Ti", "share_of_atoms": 0.062}], "energy_above_that_mixture_meV_per_atom": 23}, "structure": {"cell": {"a": 4.048, "c": 16.091}, "sites": [["Ti", "1a", 0, 0, 0], ["Ti", "1b", 0, 0, 0.5], ["Ti", "2g", 0, 0, 0.2476], ["Ti", "4i", 0, 0.5, 0.1241], ["Ti", "4i", 0, 0.5, 0.3746], ["Zn", "1c", 0.5, 0.5, 0], ["Al", "1d", 0.5, 0.5, 0.5], ["Al", "2h", 0.5, 0.5, 0.2485]], "relaxed_in": "r²SCAN", "before_relaxation": {"source": "a calculated one from the Alexandria database", "space_group": "P4/mmm", "cell": {"a": 4.039, "c": 16.148}, "sites": [["Ti", "1a", 0, 0, 0], ["Ti", "1b", 0, 0, 0.5], ["Ti", "2g", 0, 0, 0.2485], ["Ti", "4i", 0, 0.5, 0.1245], ["Ti", "4i", 0, 0.5, 0.3747], ["Zn", "1c", 0.5, 0.5, 0], ["Al", "1d", 0.5, 0.5, 0.5], ["Al", "2h", 0.5, 0.5, 0.2486]]}}, "notes_on_the_results": {"notes": ["DFT often gives a metal weak moments that the real one lacks, so this one's may not be real."]}, "run_times": {"relaxation_and_ground_state": ["The learned potential PET-MAD, first guess at the structure, which DFT may not use (16 atoms): 12 s on 4 vCPUs (AMD EPYC).", "r²SCAN single point, 13 runs (16 atoms): from 10 s (144 k-points, light settings) to 38 s (144 k-points, spin-polarised, light settings) on 4 vCPUs (AMD EPYC), summing to 6.3 min.", "r²SCAN single point, 5 runs (16 atoms): from 15 s (144 k-points, spin-polarised, light settings) to 58 s (864 k-points, spin-polarised) on 16 vCPUs (AMD EPYC), summing to 2.1 min.", "r²SCAN relaxation, 5 runs (16 atoms, 243 k-points, spin-polarised): from 27 s (4 steps) to 48 s (6 steps) on 16 vCPUs (AMD EPYC), summing to 3.2 min.", "r²SCAN single point with band energies (16 atoms, 864 k-points, bands at 103 k-points, spin-polarised): 57 s on 16 vCPUs (AMD EPYC).", "Together these used 2.1 vCPU-hours."]}}